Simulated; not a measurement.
{"formula": "Pd3PtAl4", "space_group": "R3", "property": "orbital make-up of the electronic states", "method": {"name": "r²SCAN, with Löwdin's projections of the states", "program": "our DFT code", "known_error": "In our tests on 61 crystals, our DFT code and VASP agreed within 0.05 eV on a centre and 1 point on a share nine times in ten, but another choice of orbitals often changes a share by 10 to 60% of itself, and typically moves a centre by 0.1 eV, or by 0.3 for an early metal's d and 0.7 for a metal's p."}, "notes": ["Our DFT code projects the states on free atoms' orbitals, made orthogonal by Löwdin's method, and our own script averages over energy, so counts and shares are approximate.", "A shell's centre is the mean energy of the middle 80% of its filled states, over all its element's atoms, and its marks are the means around their 10% and 90% points. Its count includes its share of the bonds, so a formally empty shell has one too.", "Energies are from the Fermi level, and states are counted down to −12 eV, or −17 for Al 3p. A shell may have gaps between its marks, so its centre is a mean and needn't be a level. Weight in a distant band can pull a mark far out, and the centre too.", "Densities of states are of both spins, and are converged to about 5%, except beside narrow peaks and in dips. Those at the Fermi level are averaged over about 0.1 eV, so beside a steep edge they take in its tail.", "The rest of the states lies in shells that aren't named, such as most elements' outer s, or in no orbital, as between the atoms. Most metals' empty p shells aren't projected on, so their neighbours' counts and shares take in part of that weight.", "These states are calculated without spin–orbit coupling, which would split Pt 5d."], "values": {"filled_shells": {"Pd 4d": {"electrons_per_atom": 9.3, "centre_eV": -3.8, "lower_mark_eV": -5.7, "upper_mark_eV": -2.1}, "Pt 5d": {"electrons_per_atom": 9.0, "centre_eV": -4.05, "lower_mark_eV": -6.1, "upper_mark_eV": -2.1}, "Al 3p": {"electrons_per_atom": 2.2, "centre_eV": -4.08, "lower_mark_eV": -7.9, "upper_mark_eV": -0.6}}, "states_at_the_fermi_level_per_eV_per_atom": 0.23, "mean_states_per_eV_per_atom_in_ranges_from_the_fermi_level": {"−1.5 to 0 eV": 0.37, "−0.3 to 0 eV": 0.35, "0 to 0.3 eV": 0.13, "0 to 1.5 eV": 0.18}, "shares_at_the_fermi_level_percent": {"Al 3p": 50, "Pd 4d": 20, "Pt 5d": 9, "the rest": 20}, "states_at_the_fermi_level_per_eV_per_atom_of_its_element": {"Pd 4d": 0.12, "Pt 5d": 0.17, "Al 3p": 0.23}}, "structure": {"cell": {"a": 6.9, "c": 8.388}, "sites": [["Pd", "9b", 0.0318, 0.7679, 0], ["Pt", "3a", 0, 0, 0.5314], ["Al", "3a", 0, 0, 0.2271], ["Al", "9b", 0.1044, 0.3964, 0.4335]], "relaxed_in": "r²SCAN", "starting_structure": "a calculated one from the Open Quantum Materials Database"}, "ground_state": {"method": "r²SCAN", "program": "our DFT code", "energy_above_hull_meV_per_atom": 0, "magnetic_order": "none"}, "notes_on_the_results": {"notes": ["Within 1.5 eV of the Fermi level the density of states, per eV and atom and averaged over about 0.1 eV, is highest (0.42) at −0.55 eV. Within 1.5 eV of the Fermi level it is lowest (0.087) at +0.35 eV."]}, "run_times": {"this_property": ["Our DFT code, r²SCAN single point with density of states (8 atoms, 7×7×7 k-mesh, 14×14×14 k-mesh for the density of states): 25 s on 16 vCPUs (AMD EPYC)."]}}